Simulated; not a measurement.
{"fragment": "SiH2Cl2", "formula": "SiH2Cl2", "covered_by": "Cl*, 14 in the cell, or 8.8 a nm²", "face": "MnP-type RhSi(011)", "about": "Part of a network of reactions for the thermal atomic layer deposition of RhSi on itself. The slab was cut from the crystal at rev-vdW-DF2's lattice (a = 5.570, b = 3.107, c = 6.393 Å), and is 7.0 Å thick, with its lowest 50% of atoms held and Si outermost. In rev-vdW-DF2 it had the lowest surface energy of 38 endings of 9 low-index faces that aren't polar, each in its smallest cell, at chemical potentials midway between those of the film's equilibria with its two neighbouring solids. In rev-vdW-DF2's tests of this slab with Cl, CO and an adatom, a finer k-mesh than the energies' moved an energy of adsorption by up to 0.02 eV (1.2%), and more held layers by 0.05 eV (3.8%), where the percentages are of those energies' mean size. The film is taken to be this form of the crystal, though it may grow in another, or be amorphous.", "method": "Plane-wave PAW DFT in our DFT code. rev-vdW-DF2 made the structures and vibrations, from starts that learned potentials proposed, and r²SCAN+rVV10, optB88-vdW and RPBE are single points on those structures. optB88-vdW is close kin to rev-vdW-DF2, so their agreement shows little. RPBE has no dispersion, so it binds large fragments too weakly, to the slab and to each other. A star marks what is adsorbed. Energies are electronic, with no zero-point energy unless they say so. PET-MAD ran with D3 dispersion. The slab is Rh48Si48, with its lowest 48 atoms held, in a cell of 1.58 nm² by 27.5 Å, with a dipole correction. Its k-mesh is 2×2 shifted for structures and 2×2 shifted for energies, which are extrapolated from a Gaussian smearing of 0.2 eV. Each energy had a search for lower electronic states. rev-vdW-DF2's also tested for a magnet, and the other methods have spin only where it found one. In a bond or a structure the slab's atoms are marked (s) and the layer's (l), and z is from the slab's highest atom under the layer alone. Atoms count as bonded within 1.22 times the sum of their covalent radii plus 0.1 Å, and hollows of different stacking aren't told apart. Wavenumbers are with the slab held still, so by the reduced mass the stretch of a bond to one of its atoms is too low, by up to about half where that atom is much the lighter. The layer is held still too, so the stretch of a heavy atom's bond to one of its light atoms can be several times too low. The layer's copies are spectators, and whatever the equation names is added to them. Every structure has that same count, which stay whole on the slab but are arranged anew, and its energy is taken against the layer alone, as its own search arranged it, which needn't be the lowest way. What is added can squeeze the spectators into the rest of a small cell, which can cost more than on a wide face at this coverage. Only a metal atom that is added, bare or in a complex, may bond to spectators, and not if one of its ligands is their like. Any other bond to one counts as another species, and so as another step. Whether such a layer would form, or last at a process's temperature, isn't tested here.", "the_layer_alone_in_rev-vdW-DF2": {"copies_by_their_bonds": {"Cl to 1 Si": 8, "Cl to 2 Rh": 6}}, "known_errors": ["Against 9 binding energies of H, O and small molecules on Ru, Rh and Ir, derived from measurements, the mean absolute error was 0.33 eV (29% of the mean size) in rev-vdW-DF2, 0.49 (43%) in r²SCAN+rVV10, 0.33 (29%) in optB88-vdW and 0.29 (25%) in RPBE. In rev-vdW-DF2, all of them were too strong. RPBE's error is mostly that of NH₃ and two alkanes, which it binds too weakly or not at all. In rev-vdW-DF2, 7 differences between them of over 0.2 eV (0.61 on average) were 25% off, and 100% had the right sign. So rev-vdW-DF2 missed our pass mark (0.2 eV and 25%, with differences under 50% off and 85% right in sign). Trends between faces are barely tested. No measured case had a halogen, a precursor or a large ligand, or was on Mo or a compound.", "That check is of clean faces. Among spectators only two values were checked, water's binding among O on Ru and CO's barrier to burning among O on Rh (with 0.44 of a layer, against the measured 0.5), and the mean absolute error was 0.18 eV (20% of the mean size) in rev-vdW-DF2, 0.33 (37%) in r²SCAN+rVV10, 0.18 (21%) in optB88-vdW and 0.27 (30%) in RPBE. These are too few for a pass.", "A lower arrangement may exist. A fragment that is no step's reactant has seldom had such a start.", "Of 161 random states and tops on covered faces, a search twice as long from another seed found one lower by over 0.1 eV for 29 (18%), by 1.12 eV at most, and only a higher one for 25. It found one for 1 of the 2 that had none.", "In 14 random cases with no spin in the narrower cells, VASP's r²SCAN+rVV10 gave the saddles' heights over their two ends within 0.008 eV of this program's on average (1.0% of their mean size), and 0.04 eV at worst."], "search": "The learned potential PET-MAD relaxed 56 starts, and then 32 changes to the lowest. The starts brought the free molecule down onto the layer or into a hole in it, or took its poses from the clean face, so a lower form may lie behind a barrier. Another learned potential relaxed the lowest again. DFT relaxed 5 of the proposed structures.", "reaction": "SiH2Cl2(g) → SiH2Cl2*", "its_energy_eV": {"covered": {"rev-vdW-DF2": -0.32, "r²SCAN+rVV10": -0.35, "optB88-vdW": -0.44, "RPBE": 0.26, "range": "0.70 eV, 204% of their mean size (0.12 eV without RPBE)", "signs": "differ, but only by RPBE's"}, "clean": {"rev-vdW-DF2": -0.47, "r²SCAN+rVV10": -0.53, "optB88-vdW": -0.54, "RPBE": 0.22}}, "rise_from_the_clean_face_eV": {"rev-vdW-DF2": 0.15, "r²SCAN+rVV10": 0.17, "optB88-vdW": 0.11, "RPBE": 0.03, "range": "0.14 eV, 122% of their mean size (0.06 eV without RPBE)", "signs": "too near zero to tell"}, "in_rev-vdW-DF2": {"bonded": "it lies clear of the slab", "bonded_on_the_clean_face": "no bond to the slab", "bonds_to_the_slab_Å": "none, and the nearest contact is 3.96 Å", "own_bonds_Å": {"Cl1–Si2": 2.06, "Si2–H3": 1.48, "Si2–H4": 1.48, "Si2–Cl5": 2.06}, "bader_charge_e": 0.01, "bader_charges_e": {"Cl1": -0.74, "Si2": 2.75, "H3": -0.63, "H4": -0.63, "Cl5": -0.74}, "work_function_eV": {"the_layer_alone": 6.07, "with_it": 6.22}, "wavenumbers_cm-1": "18 30 35 42 60 115 180 497 550 592 699 836 917 2197 2221", "to_the_nearest_spectators_Å": ["Si2–Cl(l) 3.49", "Cl1–Cl(l) 3.53", "Cl5–Cl(l) 3.62"], "structure_Å": "Cl1 0.00 0.00 4.48; Si2 -0.96 -1.79 4.15; H3 -0.11 -2.89 4.68; H4 -1.24 -1.93 2.70; Cl5 -2.74 -1.80 5.17; Cl(l) 1.76 -2.36 2.04; Cl(l) 0.58 0.43 1.02; Cl(l) -4.11 -2.79 1.96"}, "doubts": ["Some of these results are doubtful; see the notes after them."], "notes_on_the_results": {"doubts": ["In rev-vdW-DF2 2 of 5 starts of SiH2Cl2* on the clean face didn't stay as they were. The lowest of those became SiHCl* + Cl* + H*, 1.36 eV below the given state, which may be short-lived."]}, "run_times": ["a search for a fragment's layers with the learned potential PET-MAD (116 atoms): 2,883 s on 16 vCPUs (AMD EPYC).", "anneals by molecular dynamics, and relaxations with a learned potential, and not DFT (110 atoms): 41 s on one shared H100.", "relaxations with a learned potential, and not DFT, 2 runs (110 to 115 atoms): 1 to 2 s each on one shared H100.", "rev-vdW-DF2 relaxation of a slab in our DFT code, 9 runs (110 to 115 atoms): 100 to 521 s each on 16 vCPUs (AMD EPYC, Intel Xeon).", "rev-vdW-DF2 single point on a slab in our DFT code, with a search for lower electronic states, 4 runs (110 to 115 atoms): 65 to 501 s each on 16 vCPUs (AMD EPYC, Intel Xeon).", "a search for a fragment's poses with the learned potential PET-MAD (101 atoms): 708 s on 16 vCPUs (AMD EPYC).", "a search for a fragment's poses among spectators with the learned potential PET-MAD (115 atoms): 339 s on 16 vCPUs (Intel Xeon).", "r²SCAN+rVV10 single point on a slab in our DFT code, with a search for lower electronic states, 2 runs (110 to 115 atoms): 253 to 309 s each on 16 vCPUs (Intel Xeon).", "optB88-vdW single point on a slab in our DFT code, with a search for lower electronic states, 2 runs (110 to 115 atoms): 43 to 49 s each on 16 vCPUs (AMD EPYC, Intel Xeon).", "RPBE single point on a slab in our DFT code, with a search for lower electronic states, 2 runs (110 to 115 atoms): 29 to 96 s each on 16 vCPUs (AMD EPYC, Intel Xeon).", "rev-vdW-DF2 force constants of an adsorbate by finite differences in our DFT code (115 atoms): 754 s on 16 vCPUs (AMD EPYC)."]}